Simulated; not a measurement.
{"formula": "Ag2Pt3O8", "space_group": "C2/m", "property": "a calculation that gave no result", "of": {"calculation": "the phonons' Boltzmann equation", "settings": {"functional": "r2SCAN", "temperature": 300, "grain": 100}}, "method": {"name": "the phonons' Boltzmann equation, for the crystal as relaxed in r²SCAN", "program": "dft"}, "notes": ["The remaining notes are on the crystal's structure and ground state.", "Without a U, r²SCAN can turn an insulating oxide or halide with moments into a metal.", "r²SCAN can give a metal moments that are too large, or that the real one lacks, and can choose the wrong order."], "caution": "The crystal's structure or ground state is in some doubt; see the notes after the results.", "structure": {"cell": {"a": 10.729, "b": 6.199, "c": 5.293, "beta": 106.09}, "sites": [["Ag", "4i", 0.2929, 0, 0.8846], ["Pt", "2a", 0, 0, 0], ["Pt", "4h", 0, 0.2537, 0.5], ["O", "4i", 0.0961, 0, 0.3897], ["O", "4i", 0.3977, 0, 0.5708], ["O", "8j", 0.1066, 0.2202, 0.8722]], "relaxed_in": "r²SCAN", "starting_structure": "a calculated one from the Alexandria database"}, "ground_state": {"method": "r²SCAN", "program": "dft", "energy_above_hull_meV_per_atom": 50, "magnetic_order": "ferromagnetic", "kind_of_order_is_decided_in_this_method": false}, "notes_on_the_results": {"notes": ["The conductivity isn't settled, since in 2 of the first 2 pairs of displaced supercells the electrons settled with other magnetic moments than the crystal's at rest. The supercells have other k-points and another smearing than the ground state, which can change a metal's moments too.", "The remaining notes are on the crystal's structure and ground state.", "The magnetic order is undecided, since the lowest states are too close to rank with confidence.", "Spin–orbit coupling takes the ground state's density of states at the Fermi level from 0.22 to 0.28 per eV per atom."]}, "run_times": {"this_calculation": ["Drawing of randomly displaced supercells: 2 s on 4 vCPUs (AMD EPYC).", "r²SCAN single point, 4 runs (spin-polarised): from 48 s (39 atoms, 36 k-points) to 58 s (65 atoms, 16 k-points) on 16 vCPUs (AMD EPYC), summing to 3.6 min.", "Together these used 58 vCPU-minutes."]}}